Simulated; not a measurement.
{"fragment": "Si2H6", "formula": "Si2H6", "covered_by": "F*, 14 in the cell, or 13.6 a nm²", "face": "Ir(111)", "about": "Part of a network of reactions for the thermal atomic layer deposition of Ir on itself. The slab was cut from the crystal at rev-vdW-DF2's lattice (a = 3.859 Å), and is 11.1 Å thick, with its lowest 67% of atoms held. In rev-vdW-DF2's tests of this slab with Cl, CO and an adatom, a finer k-mesh than the energies' moved an energy of adsorption by up to 0.02 eV (1.0%), a wider cell (where the site was the same) by 0.05 eV (2.3%), and more held layers by 0.06 eV (2.9%), where the percentages are of those energies' mean size.", "method": "Plane-wave PAW DFT in our DFT code. rev-vdW-DF2 made the structures and vibrations, from starts that learned potentials proposed, and r²SCAN+rVV10, optB88-vdW and RPBE are single points on those structures. optB88-vdW is close kin to rev-vdW-DF2, so their agreement shows little. RPBE has no dispersion, so it binds large fragments too weakly, to the slab and to each other. A star marks what is adsorbed. Energies are electronic, with no zero-point energy unless they say so. PET-MAD ran with D3 dispersion. The slab is Ir96, with its lowest 64 atoms held, in a cell of 1.03 nm² by 30 Å, with a dipole correction. Its k-mesh is 2×2 shifted for structures and 3×3 shifted for energies, which are extrapolated from a Gaussian smearing of 0.2 eV. Each energy had a search for lower electronic states. rev-vdW-DF2's also tested for a magnet, and the other methods have spin only where it found one. In a bond or a structure the slab's atoms are marked (s) and the layer's (l), and z is from the slab's highest atom under the layer alone. Atoms count as bonded within 1.22 times the sum of their covalent radii plus 0.1 Å, and hollows of different stacking aren't told apart. Wavenumbers are with the slab held still, so by the reduced mass the stretch of a bond to one of its atoms is too low, by up to about half where that atom is much the lighter. The layer is held still too, so the stretch of a heavy atom's bond to one of its light atoms can be several times too low. The layer's copies are spectators, and whatever the equation names is added to them. Every structure has that same count, which stay whole on the slab but are arranged anew, and its energy is taken against the layer alone, as its own search arranged it, which needn't be the lowest way. What is added can squeeze the spectators into the rest of a small cell, which can cost more than on a wide face at this coverage. Only a metal atom that is added, bare or in a complex, may bond to spectators, and not if one of its ligands is their like. Any other bond to one counts as another species, and so as another step. Whether such a layer would form, or last at a process's temperature, isn't tested here.", "the_layer_alone_in_rev-vdW-DF2": {"copies_by_their_bonds": {"F to 1 Ir": 14}}, "known_errors": ["Against 9 binding energies of H, O and small molecules on Ru, Rh and Ir, derived from measurements, the mean absolute error was 0.33 eV (29% of the mean size) in rev-vdW-DF2, 0.49 (43%) in r²SCAN+rVV10, 0.33 (29%) in optB88-vdW and 0.29 (25%) in RPBE. In rev-vdW-DF2, all of them were too strong. RPBE's error is mostly that of NH₃ and two alkanes, which it binds too weakly or not at all. In rev-vdW-DF2, 7 differences between them of over 0.2 eV (0.61 on average) were 25% off, and 100% had the right sign. So rev-vdW-DF2 missed our pass mark (0.2 eV and 25%, with differences under 50% off and 85% right in sign). Trends between faces are barely tested. No measured case had a halogen, a precursor or a large ligand, or was on Mo or a compound.", "That check is of clean faces. Among spectators only two values were checked, water's binding among O on Ru and CO's barrier to burning among O on Rh (with 0.44 of a layer, against the measured 0.5), and the mean absolute error was 0.18 eV (20% of the mean size) in rev-vdW-DF2, 0.33 (37%) in r²SCAN+rVV10, 0.18 (21%) in optB88-vdW and 0.27 (30%) in RPBE. These are too few for a pass.", "A lower arrangement may exist. A fragment that is no step's reactant has seldom had such a start.", "Of 161 random states and tops on covered faces, a search twice as long from another seed found one lower by over 0.1 eV for 29 (18%), by 1.12 eV at most, and only a higher one for 25. It found one for 1 of the 2 that had none.", "In 14 random cases with no spin in the narrower cells, VASP's r²SCAN+rVV10 gave the saddles' heights over their two ends within 0.008 eV of this program's on average (1.0% of their mean size), and 0.04 eV at worst."], "search": "The learned potential PET-MAD relaxed 56 starts, and then 32 changes to the lowest. The starts brought the free molecule down onto the layer or into a hole in it, so a lower form may lie behind a barrier. Some were set aside, as it bonded to a spectator (18 starts); it broke up (1 start). Another learned potential relaxed the lowest again. DFT relaxed 2 of the proposed structures.", "reaction": "Si2H6(g) → Si2H6*", "its_energy_eV": {"covered": {"rev-vdW-DF2": -2.61, "r²SCAN+rVV10": -3.04, "optB88-vdW": -2.7, "RPBE": -1.05, "range": "1.99 eV, 85% of their mean size (0.43 eV without RPBE)", "signs": "agree"}}, "in_rev-vdW-DF2": {"bonded": "H to 1 Ir (×2)", "bonds_to_the_slab_Å": {"H3–Ir(s)": [1.72], "H8–Ir(s)": [1.72]}, "own_bonds_Å": {"Si1–H2": 1.48, "Si1–H3": 1.62, "Si1–H4": 1.48, "Si1–Si5": 2.35, "Si5–H6": 1.48, "Si5–H7": 1.48, "Si5–H8": 1.62}, "bader_charge_e": 0.74, "bader_charges_e": {"Si1": 1.93, "H2": -0.57, "H3": -0.42, "H4": -0.57, "Si5": 1.93, "H6": -0.57, "H7": -0.57, "H8": -0.42}, "work_function_eV": {"the_layer_alone": 8.56, "with_it": 6.86}, "wavenumbers_cm-1": "89 90 97 140 225 312 321 402 432 553 570 577 608 624 704 750 862 901 1880 1945 2202 2202 2233 2239", "to_the_nearest_spectators_Å": ["Si5–F(l) 2.88", "Si1–F(l) 2.89", "Si1–F(l) 3.16"], "structure_Å": "Si1 0.00 0.00 3.25; H2 0.63 1.24 3.75; H3 0.43 0.00 1.69; H4 0.62 -1.25 3.74; Si5 -2.34 0.01 3.25; H6 -2.97 1.25 3.75; H7 -2.97 -1.24 3.75; H8 -2.77 0.00 1.69; Ir(s) 0.18 0.01 -0.01; Ir(s) -2.53 0.00 -0.02; F(l) -1.17 2.28 1.93; F(l) -1.17 -2.29 1.93; F(l) 1.57 -2.38 1.89"}, "notes": ["On the clean face it relaxed to SiH2* + SiH* + 3 H*."], "doubts": ["Some of these results are doubtful; see the notes after them."], "notes_on_the_results": {"doubts": ["In rev-vdW-DF2 1 of 2 starts of Si2H6* didn't stay as they were. The lowest of those became SiH3SiH2* + H*, 1.14 eV below the given state, which may be short-lived.", "On PET-MAD 19 of 56 starts of Si2H6* broke up, so it may split where it reaches the slab, as most of those starts put it in a ready hole in the layer. Its state is only the lowest that stayed whole."]}, "run_times": ["a search for a fragment's layers with the learned potential PET-MAD (118 atoms): 2,085 s on 16 vCPUs (AMD EPYC).", "anneals by molecular dynamics, and relaxations with a learned potential, and not DFT (110 atoms): 94 s on one shared H100.", "relaxations with a learned potential, and not DFT, 2 runs (110 to 118 atoms): 1 s each on one shared H100.", "rev-vdW-DF2 relaxation of a slab in our DFT code, 6 runs (110 to 118 atoms): 66 to 1,098 s each on 16 vCPUs (AMD EPYC, Intel Xeon).", "rev-vdW-DF2 single point on a slab in our DFT code, with a search for lower electronic states, 4 runs (110 to 118 atoms): 52 to 1,729 s each on 16 vCPUs (AMD EPYC, Intel Xeon).", "a search for a fragment's poses with the learned potential PET-MAD (104 atoms): 441 s on 16 vCPUs (AMD EPYC).", "a search for a fragment's poses among spectators with the learned potential PET-MAD (118 atoms): 886 s on 16 vCPUs (Intel Xeon).", "r²SCAN+rVV10 single point on a slab in our DFT code, with a search for lower electronic states, 2 runs (110 to 118 atoms): 306 to 374 s each on 16 vCPUs (AMD EPYC).", "optB88-vdW single point on a slab in our DFT code, with a search for lower electronic states, 2 runs (110 to 118 atoms): 133 to 179 s each on 16 vCPUs (Intel Xeon).", "RPBE single point on a slab in our DFT code, with a search for lower electronic states, 2 runs (110 to 118 atoms): 78 to 108 s each on 16 vCPUs (AMD EPYC, Intel Xeon).", "rev-vdW-DF2 force constants of an adsorbate by finite differences in our DFT code, 2 runs (118 atoms): 630 to 1,099 s each on 16 vCPUs (AMD EPYC, Intel Xeon)."]}